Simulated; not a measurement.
{"formula": "NbRh2", "space_group": "Pnma", "property": "relaxed structure and formation energy", "method": {"name": "r²SCAN", "program": "dft", "known_error": "On alloys and other crystals with few anions or none in our tests, it missed measured formation enthalpies by 0.05 eV per atom and volumes by 1.5% on average. Its competing phases and elements may have used any of our builds. Put on one zero, their energies agreed within 0.13 meV per atom in nine of ten, but about one magnetic run in fifty ended in another state."}, "notes": ["A learned potential took the relaxation's first steps, and DFT finished it. No distortion of lower symmetry was looked for, except any that an order of spins or orbitals brings, so the crystal may be unstable against one.", "The hull is built from a list of measured and predicted phases of these elements, in the same method. Most of those were relaxed by a learned potential and then loosely by DFT, which in a few left the potential's cell as it was.", "In our tests the cohesive energies of 22 transition metals missed by 0.4 eV per atom on average, and a compound carries its elements' errors in proportion.", "The states at the Fermi level are averaged over about 0.1 eV.", "A label such as Rh1 counts that element's sites, in the structure's order.", "The formation energy is relative to bcc Nb and fcc Rh."], "values": {"formation_energy_eV_per_atom": -0.53, "energy_above_hull_meV_per_atom": 9, "cohesive_energy_eV_per_atom": 6.3, "band_gap_eV": 0.0, "states_at_fermi_level_per_eV_per_atom": 0.68, "unenhanced_sommerfeld_coefficient_mJ_per_K2_per_mol_of_atoms": 1.6, "density_g_per_cm3": 11.01, "volume_Å3_per_atom": 15.01, "magnetic_order": "none", "dimensions_of_bonding": 3, "is_polar": false, "nearest_neighbours_Å": {"Nb–Rh": 2.67}, "neighbours": {"Nb": "10 Rh at 2.67 to 2.85 Å and 2 Nb at 3.15 Å [cuboctahedron]", "Rh1": "5 Nb (2 at 2.69, 2 at 2.72 and 1 at 2.84 Å) and 7 Rh at 2.76 to 2.84 Å [cuboctahedron]", "Rh2": "5 Nb (2 at 2.67, 2 at 2.69 and 1 at 2.85 Å) and 7 Rh at 2.77 to 2.84 Å [cuboctahedron]"}, "lowest_mixture_of_other_formulas": [{"formula": "NbRh3", "space_group": "P6_3/mmc", "share_of_atoms": 0.8, "formation_energy_eV_per_atom": -0.582, "structure_is_from": "the Materials Project"}, {"formula": "Nb2Rh", "space_group": "P4_2/mnm", "share_of_atoms": 0.2, "formation_energy_eV_per_atom": -0.365, "structure_is_from": "Alexandria"}], "energy_above_that_mixture_meV_per_atom": 9}, "structure": {"cell": {"a": 5.505, "b": 3.95, "c": 8.285}, "sites": [["Nb", "4c", 0.1615, 0.25, 0.1022], ["Rh", "4c", 0.1002, 0.25, 0.7618], ["Rh", "4c", 0.1446, 0.25, 0.4238]], "relaxed_in": "r²SCAN", "before_relaxation": {"source": "a guess, made by putting other elements into another crystal's structure, and relaxing or resizing it with learned potentials", "space_group": "Pnma", "cell": {"a": 5.515, "b": 3.945, "c": 8.287}, "sites": [["Nb", "4c", 0.1623, 0.25, 0.1043], ["Rh", "4c", 0.0945, 0.25, 0.7653], ["Rh", "4c", 0.1464, 0.25, 0.428]]}}, "notes_on_the_results": {"notes": ["Learned potentials relaxed some other structures of this formula and put them higher, and DFT didn't calculate them. The nearest are in space groups Amm2 and P2/m, and are estimated to lie about 105 and 140 meV per atom higher.", "The relaxed crystal is itself among the listed phases, one built by analogy with a form of TaRh₂.", "No lower state came from starting with parallel spins."]}, "run_times": {"relaxation_and_ground_state": ["The learned potential PET-MAD, first guess at the structure, which DFT may not use (12 atoms): 15 s on 4 vCPUs (AMD EPYC).", "r²SCAN single point, 5 runs (12 atoms): from 12 s (180 k-points, light settings) to 29 s (500 k-points) on 4 vCPUs (Intel Xeon), summing to 1.7 min.", "r²SCAN relaxation (12 atoms, 210 k-points, 7 steps): 9 s on 16 vCPUs (AMD EPYC).", "r²SCAN single point with band energies (12 atoms, 240 k-points, bands at 240 k-points): 14 s on 16 vCPUs (AMD EPYC).", "Together these used 14 vCPU-minutes."]}}